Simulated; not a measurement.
{"formula": "Ag2CdSiO4", "space_group": "I-4", "property": "band gap under pressure", "method": {"name": "r²SCAN, from cells of slightly less and more volume with the shape and atoms relaxed, at 0 K", "program": "dft", "known_error": "In our tests of r²SCAN on nine mostly stiff crystals without moments, the gap's dE/d ln V was on average 1.0 eV from the measured one and its dE/dP 7 meV per GPa, though a soft crystal's error per GPa can be many times that."}, "notes": ["The remaining notes are on the crystal's structure and ground state.", "r²SCAN puts Cu's and Ag's filled d levels too high, so such a compound's gap is typically 0.8 to 1.5 eV too narrow, and can close."], "caution": "Some of these results are doubtful; see the notes after them.", "values": {"gap_slope_with_pressure_meV_per_GPa": 1.9, "gap_slope_with_log_volume_eV": -0.18, "least_direct_gap_slope_with_log_volume_eV": -1.04, "hydrostatic_bulk_modulus_GPa": 99.2}, "structure": {"cell": {"a": 5.837, "c": 6.243}, "sites": [["Ag", "2a", 0, 0, 0], ["Ag", "2c", 0, 0.5, 0.25], ["Cd", "2b", 0, 0, 0.5], ["Si", "2d", 0, 0.5, 0.75], ["O", "8g", 0.1512, 0.3277, 0.5978]], "relaxed_in": "r²SCAN", "starting_structure": "a calculated one from the Alexandria database"}, "ground_state": {"method": "r²SCAN", "program": "dft", "energy_above_hull_meV_per_atom": 73, "band_gap_eV": 0.25, "magnetic_order": "none"}, "notes_on_the_results": {"notes": ["With 1% less and more volume (steps of 0.01 in ln V), and the shape and atoms relaxed, the pressure changes by +1.02 and −0.97 GPa, which is a bulk modulus of 99.2 GPa. Each 1% of volume changes a by 0.21% and c by 0.59%.", "The r²SCAN gap changes by +2 meV when squeezed and by −2 meV when stretched, so dE/d ln V is −0.18 eV and dE/dP is 1.9 meV per GPa.", "The least direct gap changes by +11 meV when squeezed and by −10 meV when stretched, so its dE/d ln V is −1.04 eV and its dE/dP is 10.5 meV per GPa.", "A slope of under 1 eV in the volume is within the method's error, so even its sign is unsure."]}, "run_times": {"this_property": ["r²SCAN relaxation in a fixed cell, 7 runs (8 atoms, 7×7×7 k-mesh): from 5 s (1 step) to 10 s (2 steps) on 16 vCPUs (AMD EPYC), summing to 52 s.", "r²SCAN single point with band energies, 3 runs (8 atoms, bands at 192 k-points): from 24 s to 26 s (both of those: 6×6×6 k-mesh) on 4 vCPUs (AMD EPYC), summing to 74 s.", "Together these used 19 vCPU-minutes."]}}